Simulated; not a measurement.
{"formula": "NbVPt4", "space_group": "Pmmm", "property": "plasma frequency and Fermi velocity", "method": {"name": "r²SCAN", "program": "The DFT code and BoltzTraP2 26.3.1", "known_error": "In our tests on 28 metals, its plasma frequencies missed the measured ones by 13% in the median and were mostly too high, most of all in the magnets Fe and FeSn, at 1.7 and 2.6 times the measured."}, "notes": ["BoltzTraP2 interpolated the bands from 9792 irreducible k-points. The sums over the Fermi surface are at 300 K, without spin–orbit coupling. The plasma frequency is Drude's, unscreened. All electrons are taken to have one mean free path λ, which isn't calculated. Correlations that make electrons heavier are left out.", "These are the figures of the magnetic order that is given, and can change much with that order.", "The remaining notes are on the crystal's structure and ground state.", "r²SCAN can give a metal moments that are too large, or that the real one lacks, and can choose the wrong order."], "structure": {"cell": {"a": 2.77, "b": 3.912, "c": 8.43}, "sites": [["Nb", "1a", 0, 0, 0], ["V", "1h", 0.5, 0.5, 0.5], ["Pt", "2q", 0, 0, 0.3402], ["Pt", "2t", 0.5, 0.5, 0.1682]], "relaxed_in": "r²SCAN", "starting_structure": "a calculated one from the Open Quantum Materials Database"}, "values": {"plasma_frequency_eV": 4.2, "rms_fermi_velocity_1e5_m_per_s": 4.51, "resistivity_times_mean_free_path_1e-16_ohm_m2": 14.7, "lowest_plasma_frequency_eV": 2.66, "highest_plasma_frequency_eV": 5.52, "resistivity_times_mean_free_path_along_best_axis_1e-16_ohm_m2": 9.26, "resistivity_times_mean_free_path_along_worst_axis_1e-16_ohm_m2": 33.2}, "ground_state": {"method": "r²SCAN", "program": "dft", "energy_above_hull_meV_per_atom": 27, "magnetic_order": "antiferromagnetic"}, "notes_on_the_results": {"notes": ["The plasma frequency is 5.52 eV along a, 3.94 along b and 2.66 along c, with a root mean square of 4.20. On their own k-mesh, these sums have 0.51 states per eV and atom at the Fermi level.", "The resistivity times λ is 9.26 × 10⁻¹⁶ Ω m² along a, 15.2 along b and 33.2 along c, with a harmonic mean of 14.7."]}, "run_times": {"this_property": ["r²SCAN single point with band energies, 38 runs (12 atoms, 648 k-points, spin-polarised): from 30 s (bands at 78 k-points) to 77 s (bands at 487 k-points) on 16 vCPUs (AMD EPYC), summing to 35 min.", "BoltzTraP2, band interpolation and Boltzmann transport, 4 runs (12 atoms, 16 bands): from 6 s (78 irreducible k-points) to 18 s (1,242 irreducible k-points) on 4 vCPUs (AMD EPYC), summing to 44 s.", "BoltzTraP2, band interpolation and Boltzmann transport, 2 runs (12 atoms, 16 bands): 49 s (3,468 irreducible k-points) and 7.0 min (9,792 irreducible k-points) on 32 vCPUs (AMD EPYC).", "Together these used 14 vCPU-hours."]}}